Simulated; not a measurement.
{"formula": "Y4AlSe3", "space_group": "Cmmm", "property": "relaxed structure and formation energy", "method": {"name": "r²SCAN+rVV10", "program": "dft"}, "notes": ["A learned potential took the relaxation's first steps, and DFT finished it. No distortion of lower symmetry was looked for, except any that an order of spins or orbitals brings, so the crystal may be unstable against one.", "The hull is built from a list of measured and predicted phases of these elements, in the same method. Most of those were relaxed by a learned potential and then loosely by DFT, which in a few left the potential's cell as it was.", "In our tests the cohesive energies of 22 transition metals missed by 0.4 eV per atom on average, and a compound carries its elements' errors in proportion.", "The states at the Fermi level are averaged over about 0.1 eV.", "A label such as Y1 counts that element's sites, in the structure's order.", "The formation energy is relative to hcp Y (ferromagnetic in r²SCAN+rVV10, unlike the real metal; the moments lower that metal by about 40 meV per Y atom), fcc Al and trigonal Se."], "structure": {"cell": {"a": 8.434, "b": 11.699, "c": 3.996}, "sites": [["Y", "4g", 0.2506, 0, 0], ["Y", "4j", 0, 0.2547, 0.5], ["Al", "2c", 0.5, 0, 0.5], ["Se", "2d", 0, 0, 0.5], ["Se", "4e", 0.25, 0.25, 0]], "relaxed_in": "r²SCAN+rVV10", "before_relaxation": {"source": "a calculated one from the Alexandria database", "space_group": "Cmmm", "cell": {"a": 8.453, "b": 11.767, "c": 4.032}, "sites": [["Y", "4g", 0.2501, 0, 0], ["Y", "4j", 0, 0.2543, 0.5], ["Al", "2c", 0.5, 0, 0.5], ["Se", "2d", 0, 0, 0.5], ["Se", "4e", 0.25, 0.25, 0]]}}, "values": {"formation_energy_eV_per_atom": -1.635, "energy_above_hull_meV_per_atom": 40, "cohesive_energy_eV_per_atom": 5.29, "band_gap_eV": 0.0, "states_at_fermi_level_per_eV_per_atom": 0.37, "unenhanced_sommerfeld_coefficient_mJ_per_K2_per_mol_of_atoms": 0.87, "density_g_per_cm3": 5.22, "volume_Å3_per_atom": 24.64, "magnetic_order": "none", "dimensions_of_bonding": 3, "is_polar": false, "nearest_neighbours_Å": {"Y–Al": 2.87, "Y–Se": 2.91}, "neighbours": {"Y1": "2 Al at 2.90 Å and 4 Se (2 at 2.91 and 2 at 2.92 Å)", "Y2": "1 Al at 2.87 Å and 5 Se (4 at 2.91 and 1 at 2.98 Å)", "Al": "6 Y (2 at 2.87 and 4 at 2.90 Å) [octahedron]", "Se1": "6 Y (4 at 2.91 and 2 at 2.98 Å)", "Se2": "6 Y (4 at 2.91 and 2 at 2.92 Å)"}, "shortest_distances_of_other_pairs_Å": {"Y–Y": 4.0, "Al–Al": 4.0}, "lowest_mixture_of_other_formulas": [{"formula": "YSe", "space_group": "Fm-3m", "share_of_atoms": 0.5, "formation_energy_eV_per_atom": -2.041, "structure_is_from": "the Materials Project"}, {"formula": "Y2AlSe", "space_group": "Cmcm", "share_of_atoms": 0.5, "formation_energy_eV_per_atom": -1.309, "structure_is_from": "Alexandria"}], "energy_above_that_mixture_meV_per_atom": 40}, "notes_on_the_results": {"notes": ["Through its 4 Se, Y1 shares edges with 5 Y, and corners with 10 Y (Y–Se–Y 87 to 180°). Through its 5 Se, Y2 shares edges with 8 Y, and corners with 9 Y (Y–Se–Y 89 to 180°). That count leaves out Al.", "Another structure of this formula, one from OQMD in space group Pm-3m, lies 22 meV per atom below the crystal. That structure has a formation energy of −1.656 eV per atom and 24.5 Å³ per atom, and is listed with 8 atoms in its primitive cell. On its own mesh of k-points, that structure's gap is zero in r²SCAN+rVV10.", "No lower state came from starting with parallel spins."], "on_the_method": {"known_error": "On compounds with a large volume per atom in our tests, it missed measured formation enthalpies by 0.06 eV per atom and volumes by 1.7% on average. Its competing phases and elements may have used any of our builds. Put on one zero, their energies agreed within 0.13 meV per atom in nine of ten, but about one magnetic run in fifty ended in another state."}}, "run_times": {"relaxation_and_ground_state": ["The learned potential PET-MAD, first guess at the structure, which DFT may not use (8 atoms): 11 s on 4 vCPUs (AMD EPYC).", "r²SCAN+rVV10 single point, 5 runs (8 atoms): from 9 s (168 k-points, light settings) to 21 s (432 k-points) on 4 vCPUs (Intel Xeon), summing to 69 s.", "r²SCAN+rVV10 relaxation, 2 runs (8 atoms): 8 s (225 k-points, 6 steps) and 11 s (432 k-points, 4 steps) on 16 vCPUs (AMD EPYC).", "r²SCAN+rVV10 single point with band energies (8 atoms, 240 k-points, bands at 196 k-points): 8 s on 16 vCPUs (AMD EPYC).", "Together these used 13 vCPU-minutes."]}}